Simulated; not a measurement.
{"series": "Sn in place of Zn at the dislocations of ZnO", "what_changes": "the dislocation", "about": "These values are gathered from the members' own records, and the series may have further members that aren't given here. A pair of members is compared in the methods that have both. The methods disagree on it if two put it in opposite orders, each by more than any stated margin, and it's otherwise too close to tell if one is within that margin. Signs are counted likewise. A percentage is null where the mean size is within the margin. Agreement between methods doesn't show that they're right.", "quantities": [{"quantity": "the binding energy at the best place found, with the Fermi level at mid-gap unless a note says otherwise, in eV (positive for attraction)", "methods_and_checks": ["Plane-wave PAW DFT, on periodic arrays of dislocations 1 to 4 nm apart. r²SCAN relaxed the structures, and the other methods are single points. This kind of calculation missed its small check against measurements. In Si, r²SCAN binds neutral O 44% and neutral B 90% more strongly than measured, and neutral Au 53% more weakly, though measurements average over sites. A weaker check of sites, mostly against images of nitride alloys, passed with 9 of 10: in eight cases in GaN, AlN and diamond (four from one experiment) r²SCAN puts the solute on the observed side of the core, as its size alone would, and in GaN it picks the dislocation that gathers more Al, but not the one that gathers more Mg. Binding energies in other hosts, and the charge levels, are unchecked."], "members": [{"member": "perfect basal screw dislocation (shuffle set)", "note": "Its charge is +2 at the core and +2 in the perfect crystal. Its record lists doubts.", "r²SCAN": 0.42, "HSE06": 0.45, "dielectric-dependent r²SCAN hybrid": 0.48}, {"member": "threading edge (a-type) dislocation (8 ring)", "note": "Its charge is +2 at the core and +2 in the perfect crystal.", "r²SCAN": 1.1, "HSE06": 1.14, "dielectric-dependent r²SCAN hybrid": 1.17}, {"member": "threading screw (c-type) dislocation", "note": "Its charge is +2 at the core and +2 in the perfect crystal. Its record lists doubts.", "r²SCAN": 1.28, "HSE06": 1.2, "dielectric-dependent r²SCAN hybrid": 1.15}, {"member": "threading mixed (a+c) dislocation", "note": "Its charge is +2 at the core and +2 in the perfect crystal. Its record lists doubts.", "r²SCAN": 1.22, "HSE06": 1.26, "dielectric-dependent r²SCAN hybrid": 1.27}], "agreement": {"margin": 0.03, "all methods": {"on_each_member's_sign": {"agree": 4, "disagree": 0}, "on_each_pair's_order": {"agree": 4, "disagree": 1, "too_close_to_tell": 1}}, "HSE06 against r²SCAN": {"on_each_member's_sign": {"agree": 4, "disagree": 0}, "on_each_pair's_order": {"agree": 5, "disagree": 1}, "mean_difference": 0.0075, "mean_absolute_difference_as_percent_of_the_mean_size": 4.7, "mean_absolute_difference_in_changes_between_members_as_percent_of_their_mean_size": 13.7}, "dielectric-dependent r²SCAN hybrid against r²SCAN": {"on_each_member's_sign": {"agree": 4, "disagree": 0}, "on_each_pair's_order": {"agree": 4, "disagree": 1, "too_close_to_tell": 1}, "mean_difference": 0.0125, "mean_absolute_difference_as_percent_of_the_mean_size": 7.7, "mean_absolute_difference_in_changes_between_members_as_percent_of_their_mean_size": 22.6}}}]}